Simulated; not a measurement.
{"formula": "Au4In3Sn", "space_group": "Pmm2", "property": "plasma frequency and Fermi velocity", "method": {"name": "r²SCAN", "program": "The DFT code and BoltzTraP2 26.3.1", "known_error": "In our tests on 28 metals, its plasma frequencies missed the measured ones by 13% in the median and were mostly too high, most of all in the magnets Fe and FeSn, at 1.7 and 2.6 times the measured."}, "notes": ["BoltzTraP2 interpolated the bands from 3744 irreducible k-points. The sums over the Fermi surface are at 300 K, without spin–orbit coupling. The plasma frequency is Drude's, unscreened. All electrons are taken to have one mean free path λ, which isn't calculated. Correlations that make electrons heavier are left out."], "values": {"plasma_frequency_eV": 6.69, "rms_fermi_velocity_1e5_m_per_s": 11.1, "resistivity_times_mean_free_path_1e-16_ohm_m2": 12.7, "lowest_plasma_frequency_eV": 5.76, "highest_plasma_frequency_eV": 7.21, "resistivity_times_mean_free_path_along_best_axis_1e-16_ohm_m2": 11.0, "resistivity_times_mean_free_path_along_worst_axis_1e-16_ohm_m2": 17.0}, "structure": {"cell": {"a": 3.735, "b": 4.277, "c": 10.633}, "sites": [["Au", "1a", 0, 0, 0], ["Au", "1b", 0, 0.5, 0.1875], ["Au", "1c", 0.5, 0, 0.5039], ["Au", "1d", 0.5, 0.5, 0.6859], ["In", "1a", 0, 0, 0.7353], ["In", "1b", 0, 0.5, 0.4497], ["In", "1c", 0.5, 0, 0.2409], ["Sn", "1d", 0.5, 0.5, 0.949]], "relaxed_in": "r²SCAN", "starting_structure": "a calculated one from the Materials Project"}, "ground_state": {"method": "r²SCAN", "program": "dft", "energy_above_hull_meV_per_atom": 20, "magnetic_order": "none"}, "notes_on_the_results": {"notes": ["The plasma frequency is 7.21 eV along b, 7.01 along a and 5.76 along c, with a root mean square of 6.69. On their own k-mesh, these sums have 0.29 states per eV and atom at the Fermi level.", "The resistivity times λ is 11.0 × 10⁻¹⁶ Ω m² along b, 11.4 along a and 17.0 along c, with a harmonic mean of 12.7."]}, "run_times": {"this_property": ["r²SCAN single point with band energies (8 atoms, 270 k-points, bands at 90 k-points): 32 s on 4 vCPUs (AMD EPYC).", "r²SCAN single point with band energies, 11 runs (8 atoms, 270 k-points): from 14 s (bands at 225 k-points) to 37 s (bands at 1,248 k-points) on 16 vCPUs (AMD EPYC), summing to 5.1 min.", "BoltzTraP2, band interpolation and Boltzmann transport, 4 runs (8 atoms, 7 bands): from 11 s (504 irreducible k-points) to 22 s (1,420 irreducible k-points) on 4 vCPUs (AMD EPYC), summing to 59 s.", "BoltzTraP2, band interpolation and Boltzmann transport (8 atoms, 7 bands, 3,744 irreducible k-points): 46 s on 32 vCPUs (AMD EPYC).", "Together these used 1.9 vCPU-hours."]}}